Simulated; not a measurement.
{"property": "binding of a point defect to a dislocation", "host": "Si", "host_structure": "diamond-cubic", "dislocation": "90° Shockley partial", "burgers_vector": "1/6⟨112⟩, 2.22 Å long", "line": "⟨110⟩", "glide_plane": "{111}", "form": "glide set, with the double-period reconstruction", "defect": "Pd in place of Si", "series": ["Substitutes for Si, and its vacancy, at the 90° Shockley partial (double period) in Si, by defect", "Pd in place of Si at the dislocations of Si, by dislocation", "Substitutional Pd at the 90° Shockley partial (double period) in diamond-cubic elements, by host"], "definition": "The defect's energy in the perfect crystal less that at its best place found at the core, each over the same cell without it, so that a positive value means attraction. The defect is defined by the atoms added and removed, and may take any shape. The main value has the Fermi level at the middle of each method's own gap, and on each side the charge that HSE06 makes stable there, among those found. The cores' own bands keep their filling.", "cell": "A periodic cell of 576 atoms, 15.4 Å long along the line, has two straight dislocations of opposite sign, joined by a ribbon of intrinsic stacking fault. Each lies 19 Å from the nearest other, and the cell was strained to cancel its mean stress, except along the line. One dislocation takes the defect.", "method": "Plane-wave PAW DFT in our DFT code, at 0 K, with no vibrations or spin–orbit coupling. Every run has a cutoff of 330 eV (the middle of its fade, and below the program's default for many elements) and Gaussian smearing of 0.01 eV. r²SCAN relaxed the structures, at its own lattice. The values in HSE06 and a dielectric-dependent r²SCAN hybrid (8.5% exact exchange, which is 1/ε∞ in r²SCAN) are single points on those. Each supercell's energy follows our DFT code's search for lower electronic states, magnetic ones included. The reference is a perfect supercell of 576 atoms with the same length along the line. Forces are under 0.02 eV/Å, at the k-point (¼, ¼, ¼). Charged cells have Kumagai and Oba's correction, with r²SCAN's static permittivity (a mean of 11.7), and the two cells are aligned by the potential at the atoms farthest from the cores. A charge counts only where our own test finds its carriers bound to the defect, and not spread through the cell or along a core. A carrier that only a hybrid's own relaxation would trap is missed.", "search": "At the core the learned potential PET-MAD made 79 relaxations, from unlike sites and from random leaps. At each charge of the main search another learned potential relaxed 59 starts. DFT relaxed 18 structures: the lowest of those and some sites picked for their strain or bonding, and at other charges its own lowest and some with a bond opened. The perfect crystal was searched likewise, with 6 in DFT.", "known_errors": "This kind of calculation missed its small check against measurements. In Si, r²SCAN binds neutral O 44% and neutral B 90% more strongly than measured, and neutral Au 53% more weakly, though measurements average over sites. A weaker check of sites, mostly against images of nitride alloys, passed with 9 of 10: in eight cases in GaN, AlN and diamond (four from one experiment) r²SCAN puts the solute on the observed side of the core, as its size alone would, and in GaN it picks the dislocation that gathers more Al, but not the one that gathers more Mg. Binding energies in other hosts, and the charge levels, are unchecked. In 15 repeats, a cell with 1.8 times the atoms changed r²SCAN's binding by 0.025 eV (3%) on average, and by up to 0.08 eV (20%) for a charged dopant in GaAs. In 5, a longer line changed it by 0.016 eV (1%) on average. In 29 random cases, two searches from different seeds, one twice as wide and neither with exchanges of atoms, gave main values within 0.05 eV in 25. For a vacancy and an interstitial in SiC they differed by 0.6 and 0.7 eV (19 and 66%). In 6 cases the energy at some charge differed by over 0.1 eV, so the other charges and the levels are less sure. On 67 bindings in 14 semiconductors, r²SCAN in VASP differed by 0.024 eV (2%) on average, and at most by 0.18 eV (43%), for Cu in InP. That leaves out five in which VASP ended in another spin state, and those in which it gave no value. In 58 tests of r²SCAN, PBEsol and RPBE on small cells, these settings gave forces within 0.5% of those at 600 eV with the default cores.", "charge": {"at_the_core": 0, "in_the_perfect_crystal": 0}, "binding_energy_eV": {"r²SCAN": 1.19, "HSE06": 1.31, "dielectric-dependent r²SCAN hybrid": 1.27}, "agreement": "All find attraction. They span 0.12 eV, or 10% of their mean size.", "by_charge": {"+2": {"r²SCAN at the core": "leaves holes in a band", "r²SCAN in the perfect crystal": "4 Si at 2.38–2.39 Å, 0.0 μB"}, "+1": {"r²SCAN at the core": "not calculated", "r²SCAN in the perfect crystal": "4 Si at 2.36–2.38 Å, 1.0 μB"}, "0": {"r²SCAN at the core": "4 Si at 2.33–2.39 Å, 0.0 μB", "r²SCAN in the perfect crystal": "4 Si at 2.34–2.36 Å, 0.0 μB", "binding_eV": {"r²SCAN": 1.19, "HSE06": 1.31}}, "−1": {"r²SCAN at the core": "4 Si at 2.30–2.39 Å, 1.0 μB", "r²SCAN in the perfect crystal": "4 Si at 2.32–2.35 Å, 1.0 μB", "binding_eV": {"r²SCAN": 1.26, "HSE06": 1.37}}, "−2": {"r²SCAN at the core": "4 Si at 2.29–2.37 Å, 0.0 μB", "r²SCAN in the perfect crystal": "4 Si at 2.32 Å, 0.0 μB, and metastable, as freeing carriers to a band gains 0.24 eV"}}, "charge_levels": {"about": "Transitions between the charges that count, in eV above the perfect crystal's valence edge, so with no shallow, hydrogen-like ones. HSE06 has only the charges that r²SCAN makes stable in or near its gap, at the core or in the crystal. The core's are given only within the window in which the clean core stays neutral, as judged by the clean array's bands and by opening a bond to trap two carriers.", "r²SCAN": {"crystal's_gap": 0.77, "in_the_perfect_crystal": {"+1/0": 0.24, "0/−1": 0.66}, "window": [0.07, 0.59], "at_the_core": "none found", "binding_eV_with_the_Fermi_level_at_the_window's_ends": [1.02, 1.19]}, "HSE06": {"crystal's_gap": 1.15, "in_the_perfect_crystal": {"+2/+1": 0.07, "+1/0": 0.36, "0/−1": 0.87}, "window": [0.09, 0.97], "at_the_core": {"0/−1": 0.82, "−1/−2": 0.93}, "binding_eV_with_the_Fermi_level_at_the_window's_ends": [1.05, 1.4]}}, "by_place": {"about": "r²SCAN's binding at each unlike place that it relaxed, with the charge 0 there and in the perfect crystal.", "columns": ["x from the core's middle (Å)", "y", "the clean site's volume (% over the crystal's)", "nearest atoms", "binding (eV)"], "rows": [[-0.8, -0.4, 0.8, "4 Si at 2.33–2.39 Å", 1.19], [2.6, -0.3, 2.6, "4 Si at 2.34–2.41 Å", 1.17], [0.9, -0.3, 0.0, "4 Si at 2.34–2.40 Å", 1.17], [-0.6, 0.6, 2.2, "4 Si at 2.33–2.41 Å", 1.05], [0.1, 2.7, 6.6, "4 Si at 2.38–2.40 Å", 0.99], [-2.4, -3.5, -5.9, "4 Si at 2.31–2.33 Å", 0.29], [10.0, 10.1, 0.1, "4 Si at 2.34–2.36 Å", 0.09, "between the dislocations"]]}, "structures_in_r²SCAN": {"about": "Of the main states. Atoms are given in Å from the guest, with z along the line, and at the core y normal to {111}. The crystal's nearest neighbours are 2.36 Å apart. A Löwdin charge depends on its basis, and suits only a comparison of the two places.", "clean_core": {"period_ang": 7.7, "in_7.70_ang_of_line": {"rings_of_3_4_5_or_7_atoms": {"5": 4, "7": 8}, "atoms_without_their_four_usual_neighbours": {}}, "shortest_and_longest_bonds_ang": {"Si–Si": [2.31, 2.46]}, "least_and_greatest_bond_angle_deg": [94, 134]}, "at_the_core": {"ang_from_the_core's_middle": 0.8, "side": "level with its middle", "clean_site's_Voronoi_volume_percent_over_the_crystal's": 0.8, "clean_site's_neighbours": {"Si": 4}, "electron's_potential_energy_at_the_clean_site_over_the_far_atoms'_eV": -0.13, "nearest_atoms": "4 Si at 2.33–2.39 Å", "ang_off_its_site": 0.22, "host_atoms_that_moved_over_0.3_bonds": 0, "Lowdin_charge_e": 0.38, "moment_added_to_the_cell_muB": 0.0, "atoms": ["Pd 0.00 0.00 0.00", "Si 1.29 0.78 1.77", "Si 0.20 0.71 -2.27", "Si -1.99 -0.06 1.33", "Si 0.77 -2.20 -0.56", "Si -3.08 0.85 -0.57", "Si -2.06 0.06 -2.53", "Si -1.36 -3.13 -0.59", "Si 0.84 3.13 1.43", "Si -2.41 -2.35 1.35", "Si 3.53 0.04 1.23", "Si 1.80 -3.08 1.37", "Si -0.41 3.91 -0.49", "Si 0.68 3.08 -2.42", "Si -2.38 -2.28 -2.51", "Si 0.86 -2.33 3.39", "Si 1.38 -0.10 3.98", "Si 1.45 -0.14 -3.96"]}, "in_the_perfect_crystal": {"nearest_atoms": "4 Si at 2.34–2.36 Å", "ang_off_its_site": 0.14, "host_atoms_that_moved_over_0.3_bonds": 0, "Lowdin_charge_e": 0.38, "moment_added_to_the_cell_muB": 0.0, "relaxation_volume_from_the_cell's_pressure_ang3": -2.1, "atoms": ["Pd 0.00 0.00 0.00", "Si -0.22 2.32 -0.19", "Si 1.21 -0.98 1.76", "Si -2.25 -0.68 -0.17", "Si 1.09 -0.87 -1.91", "Si -0.01 -0.08 3.63", "Si 2.09 3.01 -0.13", "Si -1.19 3.12 1.79", "Si -2.20 -3.08 -0.13", "Si -3.38 -0.02 1.79", "Si 3.36 -0.09 1.83", "Si -0.03 -0.05 -3.87", "Si 3.31 -0.07 -2.01", "Si 1.13 -3.29 1.84", "Si 1.10 -3.21 -2.02", "Si -1.22 3.17 -2.11", "Si -3.41 -0.01 -2.08"]}}, "run_times": ["r²SCAN relaxation of the host alone in the dipole's cell, with a search for lower electronic states, in our DFT code (576 atoms): 339 s on 32 vCPUs (AMD EPYC).", "a search of a defect's sites and shapes, with the learned potential PET-MAD, 2 runs (576 atoms): 313 to 329 s each on 16 vCPUs (Intel Xeon).", "r²SCAN relaxation of the defect in the dipole's cell, with a search for lower electronic states, in our DFT code, 18 runs (576 atoms): 36 to 66 s each on one H100.", "relaxations with a learned potential, and not DFT, 9 runs (576 atoms): 3 to 14 s each on one shared H100.", "HSE06 single point of the defect in the dipole's cell, with a search for lower electronic states, in our DFT code, 3 runs (576 atoms): 54 to 59 s each on one H100.", "HSE06 single point of the host alone in the dipole's cell, with a search for lower electronic states, in our DFT code (576 atoms): 44 s on one H200.", "r²SCAN relaxation of carriers that the clean core traps, in the dipole's cell, with a search for lower electronic states, in our DFT code, 2 runs (576 atoms): 328 to 339 s each on 32 vCPUs (AMD EPYC).", "dielectric-dependent r²SCAN hybrid single point of the defect in the dipole's cell, with a search for lower electronic states, in our DFT code (576 atoms): 67 s on one H100.", "dielectric-dependent r²SCAN hybrid single point of the host alone in the dipole's cell, with a search for lower electronic states, in our DFT code (576 atoms): 54 s on one H200.", "r²SCAN relaxation of the host alone in the perfect supercell, with a search for lower electronic states, in our DFT code (576 atoms): 321 s on 32 vCPUs (AMD EPYC).", "r²SCAN relaxation of the defect in the perfect supercell, with a search for lower electronic states, in our DFT code, 6 runs (576 atoms): 46 to 73 s each on one H100.", "HSE06 single point of the defect in the perfect supercell, with a search for lower electronic states, in our DFT code, 5 runs (576 atoms): 55 to 68 s each on one H100.", "HSE06 single point of the host alone in the perfect supercell, with a search for lower electronic states, in our DFT code (576 atoms): 47 s on one H100.", "dielectric-dependent r²SCAN hybrid single point of the defect in the perfect supercell, with a search for lower electronic states, in our DFT code (576 atoms): 93 s on one H100.", "dielectric-dependent r²SCAN hybrid single point of the host alone in the perfect supercell, with a search for lower electronic states, in our DFT code (576 atoms): 56 s on one H200."]}